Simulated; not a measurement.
{"formula": "Li8N2Te", "space_group": "I4_1md", "property": "point defect", "of": {"defect": "interstitial N"}, "method": {"name": "r²SCAN supercell at one k-point, searched from several starting structures in PBEsol, relaxed in VASP, given its energies by single points in our DFT code, corrected for its size, and set against HSE06's band edges", "program": "VASP 6.6.1 for the supercells' structures, with our DFT code for their energies, our DFT code for the band edges and the permittivity, our DFT code for the search for higher spins, and pydefect 0.10.1 for the correction", "known_error": "This sort of defect wasn't checked systematically, but donors' levels deeper than 0.1 eV were 0.4 eV from measured ones on average, and anion vacancies' 0.6 eV; formation energies were 0.5 eV off for Schottky and Frenkel pairs, nearly all in halides, and a like calculation of neutral oxygen vacancies was 0.8 eV off. All those tests but the oxygen vacancies' had VASP's energies for the supercells, and not our DFT code's. For those energies the cells weren't relaxed again in our DFT code, which would usually change the energies only slightly. A capture's relaxation and emission peak are more sensitive to that."}, "notes": ["Charges from +3 to −3 were calculated, in a supercell of 88 atoms whose images lie 10.1 Å apart. There, at one mean-value k-point, away from Γ, VASP relaxed 24 defect structures with PBEsol, and then, with r²SCAN, the best at each charge that the defect held. A relaxation stops, often at its first step in the second functional, once it is predicted to gain under 4 meV more in the first or 8 meV in the second, and that gain is counted. One that runs out of steps may have up to 50 meV left. The size correction (after Kumagai and Oba) uses a static permittivity of 14.9 to 15.2 by axis.", "N₂ is taken as no richer than at 1000 K and 1 bar, and all else is at 0 K.", "The remaining notes are on the crystal's structure and ground state.", "The gap in r²SCAN is typically 20 to 30% too narrow, by our tests."], "caution": "Some of these results are doubtful; see the notes after them.", "values": {"host_band_gap_eV": 3.39, "stable_charges": null, "transition_levels": [{"charges": "+2/+1", "above_valence_band_eV": null, "below_conduction_band_eV": null}, {"charges": "+1/0", "above_valence_band_eV": 1.54, "below_conduction_band_eV": 1.85}, {"charges": "0/-1", "above_valence_band_eV": 2.27, "below_conduction_band_eV": 1.12}, {"charges": "-1/-2", "above_valence_band_eV": 2.92, "below_conduction_band_eV": 0.47}, {"charges": "-2/-3", "above_valence_band_eV": null, "below_conduction_band_eV": null}], "formation_energy_with_fermi_level_at_valence_band_top_eV": {"+2": null, "+1": 0.46, "0": 2.0, "-1": 4.27, "-2": 7.19, "-3": 10.29}, "formation_energy_with_fermi_level_in_mid_gap_eV": 2.0, "growth_for_these_energies": {"favours_the_defect": "most", "chemical_potentials_from_elements_at_0_K_eV": {"N": -1.03}, "in_equilibrium_with": ["N₂ gas at 1000 K and 1 bar"]}, "opposite_growth": {"chemical_potentials_from_elements_at_0_K_eV": {"N": -1.92}, "in_equilibrium_with": ["elemental Li", "solid Li₂Te from the Materials Project"], "adds_to_formation_energy_eV": 0.89}, "unpaired_electrons": {"+2": 1, "+1": 2, "0": 1, "-1": 0, "-2": 1, "-3": 0}}, "structure": {"cell": {"a": 7.167, "c": 10.191}, "sites": [["Li", "4a", 0, 0, 0], ["Li", "4a", 0, 0, 0.4178], ["Li", "8b", 0, 0.1542, 0.1845], ["Li", "16c", 0.1861, 0.2456, 0.5476], ["N", "8b", 0, 0.269, 0.3759], ["Te", "4a", 0, 0, 0.7296]], "relaxed_in": "r²SCAN", "starting_structure": "a calculated one from the Materials Project"}, "ground_state": {"method": "r²SCAN", "program": "our DFT code", "energy_above_hull_meV_per_atom": 0, "magnetic_order": "none"}, "notes_on_the_results": {"notes": ["Aligned by the mean electrostatic potential, HSE06's valence-band top lies 0.53 eV below r²SCAN's, and its conduction-band bottom 0.10 eV below r²SCAN's, whose gap is 2.96 eV with the supercell's settings. These values leave out spin–orbit coupling, which narrows the ground state's gap by 0.04 eV. Unless it is said below, a deep level stays put while those edges move, so its depth changes by that edge's shift.", "The formation energies and levels are from single points in our DFT code with r²SCAN, at the same k-point, on the structures that VASP relaxed: the perfect cell's and the defect's at charges of +3, +2, +1, 0, −1, −2 and −3. The elements' energies are our DFT code's too, as the chemical potentials are. The structures, the spins, the orbitals that decide which states count and the relaxation that follows a capture are VASP's. So are r²SCAN's own gap and band edges above, and the energy by which the perfect crystal traps a carrier, which therefore compares only roughly with the energies here.", "At a charge of −3, it has 7 Li at 1.90 to 1.99 Å, and one Te atom has moved 1.2 Å away from it. At a charge of −2, with one unpaired electron and 63% of the atoms' spin on one N, it has 7 Li at 1.95 to 2.18 Å, and one Te atom has moved 0.8 Å away from it. At a charge of −1, it has 1 N at 1.48 Å and 1 Li at 1.80 Å, and one N atom has moved 0.7 Å away from it. At a charge of 0, with one unpaired electron and 76% of the atoms' spin on two N, it has 1 N at 1.38 Å. At a charge of +1, with two unpaired electrons and 80% of the atoms' spin on two N, it has 1 N at 1.28 Å.", "From its element at 0 K, whatever else that would form, it costs 1.03 eV less.", "Where a closed shell's last filled and first empty orbitals lay close in energy and were at least partly localised, our DFT code relaxed it in r²SCAN both without spin and as a triplet. For the charge of +3, where they lay 0.12 eV apart, the triplet puts a hole into the valence band, and so isn't counted as a state of the defect; its total energy is 0.18 eV lower than the closed shell's. With the true, wider gap the defect might hold such a triplet, so the spin at +3 is unsure in r²SCAN. No state with opposed spins and no net moment was sought.", "That near the conduction-band bottom, and at so high a charge, (−2/−3) may not lie in the gap at all, given the error of the correction for the cell's size.", "This method gives each carrier all of its band edge's move from r²SCAN to HSE06, or none of it, though a carrier may really take a part. Carriers that several atoms near the defect share are given none, which may leave the calculated state too low at a charge of +3, +2 and +1. So the energy at a charge of +3 or +2 turns on that, and isn't settled. That leaves the list of stable charges and the level (+2/+1) unsettled.", "These numbers aren't settled, and are only for information. With the Fermi level at the valence-band top, the formation energy came out at 0.51 eV at a charge of +3 and 0.21 eV at +2. Counted from the valence-band top, the runs put the level (+2/+1) at 0.25 eV.", "By this method, the last hole at a charge of +2 is bound hardly more deeply, if at all, than one that traps itself in the perfect crystal, which gains perhaps 0.24 eV with its self-interaction avoided. So it may belong or pass to the host, and that charge may not be stable. The charge −2 is stable by only 0.09 eV, which is within this method's error, so it may not be stable at all. Its structure at a charge of +2 isn't described here, and may differ by bonds that are broken or made. Each charge's spin was chosen at a k-point that splits degenerate levels, and in PBEsol unless another came close there or a triplet was run as above, so a higher one may be the true one. Only its likeliest places were calculated, so a lower one may have been missed. Only the nearest neighbours are listed, so longer bonds may be left out. HSE06 often makes so wide a gap too narrow, by a few tenths of an eV or, in the widest, by over 2 eV, so levels may lie further from one edge or both than is given, and one just inside the true gap may be missed. The edges' error also passes into the formation energies of charged states, and of those with a shallow or localised carrier.", "At one or more charges, the potentials at the distant atoms, on which the correction for the supercell's size is aligned, disagree among themselves. So that correction is unusually uncertain there, and the values that it's likeliest to spoil aren't given.", "At some charges this defect may be lower with a carrier that traps itself beside it, since such a trap wasn't sought at every charge. So the values that this is likeliest to change aren't given, and the others are for the structures that were found."]}, "run_times": {"this_property": ["Our DFT code, r²SCAN single point (22 atoms, 75 k-points): 12 s on 4 vCPUs (AMD EPYC).", "Our DFT code, HSE06 single point with band energies (22 atoms, 75 k-points, bands at 4 k-points): 1.8 min on 16 vCPUs (AMD EPYC).", "Our DFT code, r²SCAN single point with band energies (22 atoms, 75 k-points, bands at 4 k-points): 11 s on 4 vCPUs (AMD EPYC).", "Our DFT code, r²SCAN DFPT Γ-point phonons, permittivity and Born charges with their ground state (22 atoms, 75 k-points, further k-points of its own for the field's response): 39 s on 16 vCPUs (AMD EPYC).", "pydefect, finite-size charge corrections, 30 runs: 2 to 4 s each on 4 vCPUs (AMD EPYC), summing to 76 s.", "Our DFT code, r²SCAN relaxation of a supercell's atoms, to compare its spins, 2 runs (89 atoms, 1 k-point): 29 s (2 steps) and 4.2 min (spin-polarised, 5 steps) on 4 vCPUs (Intel Xeon).", "Our DFT code, r²SCAN single point, 8 runs (1 k-point): from 19 s to 53 s (both of those: 89 atoms, charged cell) on 4 vCPUs (Intel Xeon), summing to 5.0 min.", "Its runs, timed or not, include those on the perfect crystal, and any on an element, but not those behind its hull of competing phases."]}}